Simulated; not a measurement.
{"formula": "CsHgGeSe3", "space_group": "C2/m", "property": "vacancy", "of": {"defect": "Hg vacancy", "charge": 0}, "method": {"name": "r²SCAN+rVV10 supercell, relaxed in a fixed cell", "program": "dft", "known_error": "In 25 pure metals the vacancy's energy was 0.3 eV from the measured one on average and up to 1.1 eV off, and five vacancies other than O's in compounds with a gap were 0.2 to 1.1 eV too low; no alloy or metallic compound was checked, and of magnetic compounds only two oxides, whose O vacancies were 0.3 and 0.9 eV too high."}, "notes": ["Only the neutral defect was calculated, though in a crystal with a gap a charged one may cost less.", "The values leave out spin–orbit coupling.", "The remaining notes are on the crystal's structure and ground state.", "The gap in r²SCAN+rVV10 is typically 20 to 30% too narrow, by our tests."], "values": {"formation_energy_with_its_atom_put_in_its_element_eV": null, "element_as": null, "change_of_net_moment_muB": null}, "structure": {"cell": {"a": 12.813, "b": 7.659, "c": 8.173, "beta": 106.6}, "sites": [["Cs", "4i", 0.1666, 0, 0.7245], ["Hg", "4g", 0, 0.2596, 0], ["Ge", "4i", 0.4963, 0, 0.6479], ["Se", "4i", 0.3386, 0, 0.1425], ["Se", "8j", 0.1, 0.2427, 0.313]], "relaxed_in": "r²SCAN+rVV10", "starting_structure": "a calculated one from the Alexandria database"}, "ground_state": {"method": "r²SCAN+rVV10", "program": "dft", "energy_above_hull_meV_per_atom": 39, "magnetic_order": "none"}, "notes_on_the_results": {"notes": ["Its energy isn't settled. Of the 53 atoms over 5.6 Å away, it moves 6 by more than the 0.5 Å that is allowed. The largest such move is Hg's 0.57 Å, so the supercell may be too small for it, or the crystal unstable. In a supercell of 72 atoms that repeats every 12.8 Å, the calculation gave 1.64 eV for the vacancy, against solid Hg (space group R-3m). A lone vacancy's energy in this crystal may be very different, so nothing here counts as a value. A learned potential (PET-OMat) gave DFT its first guess. Two further starting structures for DFT had a new bond between two of the vacancy's anions. Those gave no clearly lower form."]}, "run_times": {"this_property": ["The learned potential PET-OMat, relaxations of a supercell with a vacancy (71 atoms, 1 defect position): 81 s on 16 vCPUs (AMD EPYC).", "r²SCAN+rVV10 relaxation in a fixed cell, 10 runs (3 k-points): from 27 s (71 atoms, 5 steps) to 2.4 min (71 atoms, 10 steps) on 16 vCPUs, summing to 12 min.", "r²SCAN+rVV10 single point, 17 runs: from 17 s (71 atoms, 3 k-points) to 2.7 min (72 atoms, 12 k-points) on 16 vCPUs, summing to 19 min.", "r²SCAN+rVV10 single point (12 atoms, 72 k-points): 30 s on 4 vCPUs (Intel Xeon).", "Together these used 8.8 vCPU-hours.", "Its runs, timed or not, include those on the perfect crystal, but not any shared ones behind its element's energy."]}}